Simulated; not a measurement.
{"formula": "AcUS4", "space_group": "C2/c", "property": "magnetic ground state among collinear orders", "method": {"name": "r²SCAN+rVV10", "program": "dft", "known_error": "On compounds of Ce, Yb and the actinides in our tests, it told rightly whether a magnet has a net moment or is an antiferromagnet in 29 of 41, and gave moments to 30 of 43 that have no magnetic order."}, "notes": ["The moments are spins alone, and a site's is that within a sphere whose radius is about 0.4 of its atom's shortest bond.", "A label such as S1 counts that element's sites, in the structure's order.", "The values with spin–orbit coupling rest on a further run, with no atom moved and the spins started along c. All the others leave it out. A small change in an actinide's spin doesn't show that the coupling matters little.", "A partly filled 5f shell has several states in r²SCAN, and a calculation can end in one that is up to 0.1 eV per atom above the lowest, with another gap and another ranking of the magnetic orders.", "The moments on uranium are the spins alone, without the orbital moment, which opposes the spin and is usually as large or larger. The real moments on uranium, and their order, may be quite different, or they may vanish.", "r²SCAN puts the filled 5f levels of uranium too high and the empty ones too low, so the real gap may be much wider than r²SCAN's.", "With spin–orbit coupling a gap in r²SCAN+rVV10 is usually too narrow, so it needn't be nearer the real one than the gap without."], "caution": "Some of these results are doubtful; see the notes after them.", "values": {"magnetic_order": "antiferromagnetic", "kind_of_order_is_decided_in_this_method": true, "net_moment_μB_per_formula_unit": 0.0, "site_moments_μB": {"U": [1.18, -1.18], "S1": [0.07, -0.07], "S2": [0.05, -0.05]}, "with_spin_orbit": {"sizes_of_spin_moments_μB": {"U": 1.07}}, "without_it_on_the_same_k_points": {"sizes_of_spin_moments_μB": {"U": 1.18}}, "list_of_orders": [{"order": "the ground state's order (spins opposed in none of the U–U pairs at 4.83 Å, none at 6.71 Å and all at 6.85 Å)", "energy_meV_per_magnetic_atom": -11.2}, {"order": "spins opposed in half of the U–U pairs at 4.83 Å, none at 6.71 Å and half at 6.85 Å", "energy_meV_per_magnetic_atom": -9.5}, {"order": "spins opposed in all of the U–U pairs at 4.83 Å, none at 6.71 Å and none at 6.85 Å", "energy_meV_per_magnetic_atom": -8.1}, {"order": "spins opposed in half of the U–U pairs at 4.83 Å, all at 6.71 Å and all at 6.85 Å", "energy_meV_per_magnetic_atom": -4.5}, {"order": "parallel spins", "energy_meV_per_magnetic_atom": 0}]}, "structure": {"cell": {"a": 14.41, "b": 6.713, "c": 6.959, "beta": 109.99}, "sites": [["Ac", "4e", 0, 0.2136, 0.25], ["U", "4c", 0.25, 0.25, 0], ["S", "8f", 0.1002, 0.432, 0.9867], ["S", "8f", 0.1555, 0.0447, 0.6467]], "relaxed_in": "r²SCAN+rVV10", "starting_structure": "a calculated one from the Alexandria database"}, "ground_state": {"method": "r²SCAN+rVV10", "program": "dft", "energy_above_hull_meV_per_atom": 122}, "notes_on_the_results": {"notes": ["By their coarse meshes of k-points, the list's energies can be several meV off.", "Spins are parallel out to 6.71 Å, and opposed in all of the U–U pairs at 6.85 Å and in none at 6.96 Å. The spins form alternating (100) layers, 6.8 Å apart.", "This is the lowest state found from nine collinear starts. The list's distances and energies, per U, are from rougher runs with fewer k-points, on the structure relaxed from parallel spins. With the full k-points, and relaxed only where that promised a gain, this state lies 11.2 meV per U below parallel spins. Relaxing this order promised next to no gain, so its structure is the one to which the parallel start relaxed. The list leaves out further states, from −4.4 up."]}}